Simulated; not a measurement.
{"formula": "TaNbO5", "space_group": "Pnma", "property": "effective masses", "method": {"name": "r²SCAN without spin–orbit coupling or phonons, as the bare bands' conductivity masses, averaged over each edge's carriers at 300 K", "program": "The DFT code and BoltzTraP2 26.3.1", "known_error": "We have no test on bands as narrow as its holes', whose masses depend strongly on the functional, and whose real carriers often hop as small polarons, while in our tests the electrons' masses of 12 semiconductors were 8% off HSE06's."}, "notes": ["A carrier's mass is the harmonic mean over directions.", "The distance to the next band is the least at one k-point, among the states within 0.1 eV of the edge.", "Coordinates of k are in the reciprocal axes of the conventional cell.", "The remaining notes are on the crystal's structure and ground state.", "Another structure of this formula, one from our own calculations in space group P-1, lies 87 meV per atom below the crystal.", "The gap in r²SCAN is typically 20 to 30% too narrow, by our tests."], "structure": {"cell": {"a": 12.286, "b": 5.707, "c": 7.137}, "sites": [["Ta", "4c", 0.1552, 0.25, 0.4679], ["Nb", "4c", 0.4448, 0.25, 0.6501], ["O", "4a", 0, 0, 0], ["O", "4c", 0.0772, 0.25, 0.6899], ["O", "4c", 0.3037, 0.25, 0.5183], ["O", "8d", 0.1198, 0.511, 0.3323]], "relaxed_in": "r²SCAN", "starting_structure": "a calculated one from the Materials Project"}, "values": {"electron_mass_mₑ": 0.95, "electron_masses_by_direction_mₑ": {"along b": 0.49, "along c": 1.6, "along a": 2.0}, "electron_density_of_states_mass_mₑ": 1.2, "effective_density_of_conduction_states_at_300_K_per_cm3": 3.2e+19, "conduction_bottom_at": "Γ", "distance_to_the_next_conduction_band_eV": 0.01, "hole_mass_mₑ": 3.1, "hole_masses_by_direction_mₑ": {"along b": 1.2, "along c": 9.2, "along a": 28}, "hole_density_of_states_mass_mₑ": 6.7, "effective_density_of_valence_states_at_300_K_per_cm3": 4.3e+20, "valence_top_at": "zone-boundary point k = (0.5, 0, 0.5)", "distance_to_the_next_valence_band_eV": 0.0}, "ground_state": {"method": "r²SCAN", "program": "dft", "energy_above_hull_meV_per_atom": 89, "magnetic_order": "none"}, "notes_on_the_results": {"notes": ["Two bands meet at the valence top, to within 5 meV."]}, "run_times": {"this_property": ["r²SCAN single point with band energies, 5 runs (28 atoms, 16 k-points): from 12 s (bands at 28 k-points) to 47 s (bands at 249 k-points) on 16 vCPUs (AMD EPYC), summing to 2.8 min.", "r²SCAN single point with band energies (28 atoms, 16 k-points, bands at 9 k-points): 21 s on 4 vCPUs (AMD EPYC).", "BoltzTraP2, band interpolation and Boltzmann transport (28 atoms, 12 bands, 398 irreducible k-points): 10 s on 4 vCPUs (AMD EPYC).", "Together these used 47 vCPU-minutes."]}}